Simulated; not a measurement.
{"material": "AlN with Zn on 12.5% of the cation sites and Zr on 12.5% of the cation sites, stress-free", "wanted": "its permittivity, stiffness and piezoelectric constants", "series": ["AlN with 6 X on cation sites and 6 Zr on cation sites, in a cell of 48 formula units, stress-free: the element X changes", "AlN with 6 Zn on cation sites and 6 X on cation sites, in a cell of 48 formula units, stress-free: the element X changes", "AlN with n Zn on cation sites and n Zr on cation sites, in a cell of 48 formula units, stress-free: the number n changes"], "method": "Plane-wave PAW DFT in our DFT code, at 0 K, in a neutral periodic cell of 48 formula units, Al36Zn6Zr6N48, with a smooth cutoff centred at 570 eV (510 in HSE06). Structures were searched with the learned potential PET-MAD, and relaxed on the forces of r²SCAN+rVV10. The cations are in one fixed quasi-random arrangement. The cell's a and c are relaxed, and it keeps its hexagonal shape. Values in r²SCAN, PBEsol, LDA and HSE06 are each relaxed again in that functional, on its own lattice. Gaps are between the last filled and the first empty level on four k-points that include Γ, after a search for lower electronic states. Optical permittivities and Born charges are by perturbation theory, on k-points that our DFT code refines. The ions' harmonic response, the stiffness and the Berry phases are by finite differences on the k-point (¼, ¼, ¼), and in HSE06 on those four points.", "definitions": "Permittivities are relative and at fixed strain, stiffnesses are at fixed field, and piezoelectric constants are the proper ones. All are those of one domain, with no part from moving walls, hopping defects or a change of phase. Axis 3 is c, from a cation to the anion that it bonds along c, and the tensors are averaged about it. d33f = e33/C33 and e31f = e31 − e33·C13/C33 are a clamped film's, kt² = e33²/(e33² + ε₀·ε33·C33), and the sound speed is the longitudinal one at open circuit. The effective polar frequency is that at which one vibration with all the Born charges' strength would give the ions' part of the permittivity. The shifts are means along axis 3, for a field or a strain along it, and linearity is tested only there. Coordinations are Hoppe's effective ones.", "known_errors": ["Mean errors of r²SCAN+rVV10 against measurements at room temperature, with marks that were set beforehand: undoped wurtzites' stiffness, 5% on 15 values (mark 10%); undoped wurtzites' piezoelectric constants, 17% on 6 values (mark 20%); undoped wurtzites' static permittivity, 8% on 5 values (mark 15%); AlScN's stiffness, 5% on 14 values (mark 10%) and 8% on 6 changes with doping (mark 50%); AlScN's piezoelectric constants e, 10% on 11 values (mark 20%) and 22% on 2 changes with doping (mark 50%); AlScN's piezoelectric constants d, 13% on 7 values (mark 30%); d33 in wurtzite alloys other than AlScN, 57% on 4 values (mark 30%), which misses; their gain in d33, 37% on 6 changes with doping (mark 50%); AlN alloys' coupling, 36% on 7 values (mark 30%) and 65% on 2 changes with doping (mark 50%), which misses; AlN alloys' sound speed, 6% on 5 values (mark 7%) and 20% on 3 changes with doping (mark 50%); AlN alloys' static permittivity, 19% on 8 values (mark 20%); wurtzites' optical permittivity, 12% on 11 values (mark 10%) and 37% on 5 changes with doping (mark 50%), which misses.", "For AlN and its alloys alone, the sizes were off by these amounts: static permittivity −35 to +15% (9 values); constants e −13 to +24% (14 values); constants d −22 to +28% (9 values); coupling −4 to +94% (7 values); stiffness −16 to +14% (19 values); optical permittivity −6 to −3% (3 values).", "Most alloys' measured values are films' or resonators', and laboratories differ by up to about half, so that error may not all be the method's. Strained films, GaN's piezoelectric constants and hosts other than AlN, GaN and ZnO weren't checked against measurements.", "Against denser k-meshes, in three alloys, the semilocal permittivities, stiffnesses and e33 moved by 0.2% at most, and the shears' e by under 2%.", "In 8 polar cells VASP, along our DFT code's patterns of shifts, differed on average by 12.6% in the ions' part of ε33, 1.2% in e33 and 0.3% in C33.", "In 12 nitride alloys, the standard deviation between two or three quasi-random arrangements was 0 to 8% in e33, 1 to 12% in d33f and 0 to 5% in ε33."], "phases": {"wurtzite": {"static_permittivity_33": {"r²SCAN+rVV10": 13.84, "r²SCAN": 14.0, "PBEsol": 15.05, "LDA": 14.67, "HSE06": 13.87}, "static_permittivity_11": {"r²SCAN+rVV10": 9.45, "r²SCAN": 9.48, "PBEsol": 10.04, "LDA": 9.82, "HSE06": 9.3}, "optical_permittivity_33": {"r²SCAN+rVV10": 5.21, "r²SCAN": 5.19, "PBEsol": 5.74, "LDA": 5.65, "HSE06": 4.97}, "optical_permittivity_11": {"r²SCAN+rVV10": 4.96, "r²SCAN": 4.94, "PBEsol": 5.43, "LDA": 5.35, "HSE06": 4.75}, "e33_C_per_m2": {"r²SCAN+rVV10": 2.17, "r²SCAN": 2.08, "PBEsol": 2.3, "LDA": 2.41, "HSE06": 2.16}, "e31_C_per_m2": {"r²SCAN+rVV10": -0.76, "r²SCAN": -0.73, "PBEsol": -0.8, "LDA": -0.83, "HSE06": -0.74}, "e15_C_per_m2": {"r²SCAN+rVV10": -0.3, "r²SCAN": -0.28, "PBEsol": -0.32, "LDA": -0.34, "HSE06": -0.29}, "d33_pm_per_V": {"r²SCAN+rVV10": 11.8, "r²SCAN": 11.2, "PBEsol": 14.4, "LDA": 14.4, "HSE06": 12.1}, "d31_pm_per_V": {"r²SCAN+rVV10": -4.5, "r²SCAN": -4.3, "PBEsol": -5.5, "LDA": -5.5, "HSE06": -4.5}, "d15_pm_per_V": {"r²SCAN+rVV10": -3.0, "r²SCAN": -2.8, "PBEsol": -3.5, "LDA": -3.5, "HSE06": -2.8}, "d33f_pm_per_V": {"r²SCAN+rVV10": 7.87, "r²SCAN": 7.56, "PBEsol": 9.16, "LDA": 9.11, "HSE06": 8.01}, "e31f_C_per_m2": {"r²SCAN+rVV10": -1.71, "r²SCAN": -1.63, "PBEsol": -1.89, "LDA": -1.99, "HSE06": -1.7}, "thickness_coupling_kt2_percent": {"r²SCAN+rVV10": 12.2, "r²SCAN": 11.3, "PBEsol": 13.6, "LDA": 14.4, "HSE06": 12.3}, "C33_GPa": {"r²SCAN+rVV10": 276, "r²SCAN": 276, "PBEsol": 251, "LDA": 264, "HSE06": 269}, "C11_GPa": {"r²SCAN+rVV10": 338, "r²SCAN": 336, "PBEsol": 317, "LDA": 333, "HSE06": 338}, "C12_GPa": {"r²SCAN+rVV10": 147, "r²SCAN": 143, "PBEsol": 143, "LDA": 152, "HSE06": 146}, "C13_GPa": {"r²SCAN+rVV10": 121, "r²SCAN": 118, "PBEsol": 120, "LDA": 127, "HSE06": 120}, "C44_GPa": {"r²SCAN+rVV10": 100, "r²SCAN": 100, "PBEsol": 92, "LDA": 96, "HSE06": 102}, "sound_speed_along_c_km_per_s": {"r²SCAN+rVV10": 8.84, "r²SCAN": 8.81, "PBEsol": 8.52, "LDA": 8.67, "HSE06": 8.75}, "gap_eV": {"r²SCAN+rVV10": 2.03, "r²SCAN": 2.06, "PBEsol": 1.73, "LDA": 1.69, "HSE06": 2.95}, "lattice_constants_A": {"r²SCAN+rVV10": [3.198, 5.02], "r²SCAN": [3.202, 5.032], "PBEsol": [3.204, 5.019], "LDA": [3.179, 4.973], "HSE06": [3.202, 5.016]}, "what_explains_them_in_r²SCAN+rVV10": {"c_over_a": 1.57, "mean_u": 0.3883, "least_and_most_buckling_of_a_column_A": [0.28, 0.66], "volume_per_cation_site_A3": 22.23, "density_g_per_cm3": 4.02, "by_element": {"Al": {"coordination": 3.9, "bond_A": 1.897, "bader_charge_e": 2.5, "born_charge_11_33_e": [2.62, 2.76], "shift_against_N_pm_per_MV_per_cm": 0.27, "shift_against_N_pm_per_percent_of_strain": 0.95}, "Zr": {"coordination": 4.0, "bond_A": 2.061, "bader_charge_e": 2.3, "born_charge_11_33_e": [3.87, 4.31], "shift_against_N_pm_per_MV_per_cm": 0.7, "shift_against_N_pm_per_percent_of_strain": 2.99}, "Zn": {"coordination": 3.9, "bond_A": 2.032, "bader_charge_e": 1.09, "born_charge_11_33_e": [1.81, 1.96], "shift_against_N_pm_per_MV_per_cm": 0.44, "shift_against_N_pm_per_percent_of_strain": 1.02}, "N": {"coordination": 3.8, "bond_A": 1.924, "bader_charge_e": -2.3, "born_charge_11_33_e": [-2.67, -2.86]}}, "largest_shear_stress_that_the_held_shape_leaves_GPa": 0.7, "effective_polar_frequency_11_33_per_cm": [604, 464], "ions'_part_of_the_permittivity_33": {"linear": 8.63, "between fields of ±1 MV/cm": 8.63}, "with_the_ions_clamped": {"e33_C_per_m2": -0.55, "C33_GPa": 418}, "ions'_part_of_e33_C_per_m2": {"linear": 2.73, "between strains of ±0.5%": 2.73}}}}, "changes": {"from": "AlN, stress-free", "the wurtzite phase's static permittivity along c": {"r²SCAN+rVV10": 4.69, "r²SCAN": 4.83, "PBEsol": 5.26, "LDA": 5.14, "HSE06": 4.72, "methods_agree_on_the_sign": "yes"}, "the wurtzite phase's e33, in C/m²": {"r²SCAN+rVV10": 0.66, "r²SCAN": 0.62, "PBEsol": 0.71, "LDA": 0.77, "HSE06": 0.63, "methods_agree_on_the_sign": "yes"}, "the wurtzite phase's d33 with its plane clamped, in pm/V": {"r²SCAN+rVV10": 3.95, "r²SCAN": 3.75, "PBEsol": 4.68, "LDA": 4.68, "HSE06": 3.99, "methods_agree_on_the_sign": "yes"}, "the wurtzite phase's thickness coupling kt², in %": {"r²SCAN+rVV10": 5.4, "r²SCAN": 4.9, "PBEsol": 6.0, "LDA": 6.5, "HSE06": 5.2, "methods_agree_on_the_sign": "yes"}, "the wurtzite phase's C33, in GPa": {"r²SCAN+rVV10": -108, "r²SCAN": -108, "PBEsol": -103, "LDA": -107, "HSE06": -112, "methods_agree_on_the_sign": "yes"}}, "r²SCAN+rVV10_structure_of_the_wurtzite_phase": {"cell_A": [[9.594, 0.0, 0.0], [0.0, 11.078, 0.0], [0.0, 0.0, 10.041]], "fractional_positions": {"Al": "0.9964 0.0060 0.9988; 0.1592 0.2489 0.0019; 0.0018 0.1613 0.2523; 0.1640 0.4090 0.2505; 0.9975 0.9999 0.5017; 0.1618 0.2459 0.5038; 0.9999 0.1678 0.7497; 0.1606 0.4117 0.7547; 0.9995 0.4983 0.9961; 0.0026 0.6732 0.2568; 0.1637 0.9266 0.2571; 0.9966 0.4996 0.5080; 0.1614 0.7583 0.5125; 0.9905 0.6635 0.7457; 0.1655 0.9283 0.7445; 0.3304 0.1672 0.2552; 0.5009 0.4035 0.2522; 0.5043 0.2430 0.5088; 0.3313 0.4926 0.0013; 0.5056 0.7565 0.9912; 0.5001 0.9303 0.2571; 0.5025 0.7590 0.5102; 0.5001 0.9190 0.7501; 0.8357 0.2430 0.9947; 0.6668 0.1579 0.2561; 0.6698 0.9968 0.5008; 0.8343 0.2448 0.5059; 0.6735 0.1603 0.7442; 0.8335 0.4137 0.7536; 0.6649 0.5027 0.9905; 0.8339 0.7538 0.9945; 0.8374 0.9241 0.2524; 0.6726 0.4984 0.5133; 0.8361 0.7540 0.5067; 0.6698 0.6694 0.7517; 0.8356 0.9186 0.7510", "Zr": "0.1597 0.7579 0.9719; 0.5013 0.2437 0.9830; 0.3291 0.6712 0.2315; 0.3333 0.4950 0.5009; 0.8363 0.4112 0.2433; 0.6695 0.6746 0.2475", "Zn": "0.3366 0.0003 0.0032; 0.3339 0.0025 0.5000; 0.3287 0.1614 0.7449; 0.5032 0.4141 0.7484; 0.3377 0.6690 0.7487; 0.6705 0.9918 0.0013", "N": "0.0003 0.0029 0.1904; 0.1596 0.2490 0.1931; 0.9970 0.1648 0.4406; 0.1490 0.4126 0.4380; 0.9967 0.0049 0.6894; 0.1525 0.2555 0.6886; 0.9987 0.1693 0.9406; 0.1631 0.4167 0.9462; 0.0128 0.5101 0.1886; 0.1518 0.7628 0.1881; 0.9997 0.6649 0.4471; 0.1510 0.9124 0.4419; 0.9974 0.4986 0.6960; 0.1524 0.7553 0.7065; 0.9821 0.6558 0.9353; 0.1561 0.9327 0.9332; 0.3308 0.0028 0.2100; 0.5044 0.2428 0.1981; 0.3325 0.1864 0.4410; 0.5197 0.4112 0.4411; 0.3343 0.9878 0.6950; 0.5128 0.2422 0.6946; 0.3166 0.1727 0.9491; 0.4992 0.4275 0.9521; 0.3335 0.4828 0.2015; 0.5020 0.7692 0.1846; 0.3317 0.6799 0.4453; 0.5140 0.9119 0.4405; 0.3196 0.4951 0.6980; 0.5116 0.7519 0.6945; 0.3432 0.6601 0.9785; 0.5003 0.9103 0.9345; 0.6701 0.9984 0.2047; 0.8332 0.2352 0.1881; 0.6710 0.1645 0.4450; 0.8342 0.4152 0.4492; 0.6717 0.9967 0.6892; 0.8354 0.2511 0.6929; 0.6846 0.1623 0.9305; 0.8324 0.4136 0.9523; 0.6548 0.4962 0.1850; 0.8479 0.7579 0.1883; 0.6690 0.6646 0.4519; 0.8357 0.9144 0.4421; 0.6807 0.5067 0.6983; 0.8330 0.7521 0.6930; 0.6696 0.6685 0.9487; 0.8494 0.9104 0.9377"}}, "run_times": ["one phase's search with PET-MAD, and its r²SCAN+rVV10 relaxations in our DFT code, 2 runs (96 atoms): 136 to 178 s each on 8 vCPUs (AMD EPYC).", "r²SCAN+rVV10 relaxations and responses to fields and strains, for 1 phase, in our DFT code (96 atoms): 597 s on 16 vCPUs (AMD EPYC).", "the phases relaxed again in r²SCAN, in our DFT code, with steps from PET-MAD (96 atoms): 32 s on 8 vCPUs (AMD EPYC).", "r²SCAN relaxations and responses to fields and strains, for 1 phase, in our DFT code (96 atoms): 497 s on 16 vCPUs (AMD EPYC).", "the phases relaxed again in PBEsol, in our DFT code, with steps from PET-MAD (96 atoms): 50 s on 8 vCPUs (AMD EPYC).", "PBEsol relaxations and responses to fields and strains, for 1 phase, in our DFT code (96 atoms): 280 s on 16 vCPUs (AMD EPYC).", "the phases relaxed again in LDA, in our DFT code, with steps from PET-MAD (96 atoms): 33 s on 8 vCPUs (AMD EPYC).", "LDA relaxations and responses to fields and strains, for 1 phase, in our DFT code (96 atoms): 254 s on 16 vCPUs (AMD EPYC).", "HSE06 relaxations and responses to fields and strains, for 1 phase, in our DFT code (96 atoms): 141 s on one H200."]}